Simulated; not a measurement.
{"material": "amorphous Si₆₀Y₄₀ oxide", "family": "silicate glasses and oxynitrides", "design": {"base": "Si", "second": "Y", "second_percent": 40, "third": null, "third_percent": 0, "fourth": null, "fourth_percent": 0, "nitrogen": 0}, "nominal_atomic_percent": {"O": 64.29, "Si": 21.43, "Y": 14.29}, "method": "One cell of this glass, which learned potentials quenched from the melt and DFT then relaxed. One cell's values scatter about the glass's. Springs kept the hot anions from pairing. So fast a quench leaves more disorder than a real glass has, and the composition may really crystallise or unmix. VASP then calculated the cells in r²SCAN+rVV10 at one k-point, without spin. A cell counts as relaxed if no force is over 0.15 eV/Å. A learned potential proposes how the ions follow a strain or a field, and directions in which it slides are pinned. That can leave one cell's modulus a fifth too high. The moduli are Voigt's averages, an upper bound. Neighbours are counted within 1.32 times the cation's usual distance to its three nearest anions, and their means are over the cations. The mean bond length averages each kind of bond's median. The formation energy is from the elements' crystals and molecules, whose runs had their own cutoff and k-meshes, with no correction. The electrons' responses are plain r²SCAN's. The spectrum is of independent electrons on a finer mesh, with the empty bands raised by HSE06's shift. Tauc's line is fitted where α is 30,000 to 200,000 per cm, and no gap is given where it ends well below the cells' lowest transitions. The index is at 633 nm, from ε∞ in a finite field, with that spectrum's dispersion.", "check_against_measurements": {"summary": "Against measurements on dense films and bulk glasses of oxides and oxynitrides, this method's mean error, and its root-mean-square error in a change, were: density 1% low and 5% (45 cases); Young's modulus 18% low and 21% (29 cases); index 1% high and 3% (34 cases); dielectric constant κ 3% low and 37% (76 cases); Tauc gap 13% low and 23% (31 cases, and 1 with no value). Over amorphous materials of all sorts, they were 1% high and 2% for 50 bond lengths, and 1% high and 13% for 53 coordination numbers. No formation energy or thermal conductivity was compared.", "properties": {"density": {"bar": "met", "least_change_taken_as_resolved": "12%"}, "Young's modulus": {"bar": "missed, with an error in a change of 21% (23% among films), against a bar of 11% and 64% for predicting no change", "least_change_taken_as_resolved": "26%"}, "refractive index": {"bar": "missed, with an error in a change of 4.1% among films, against a bar of 3.5% and 19% for predicting no change", "least_change_taken_as_resolved": "7%"}, "dielectric constant κ": {"bar": "missed, with an error in a change of 37% (45% among films), against a bar of 15% and 90% for predicting no change", "least_change_taken_as_resolved": "45%"}, "Tauc gap": {"bar": "missed, with an error in a change of 23%, against a bar of 9% and 39% for predicting no change", "least_change_taken_as_resolved": "26%"}, "mean bond length": {"bar": "missed, with an error in a change of 2.7% among films, against a bar of 2% and 22% for predicting no change", "least_change_taken_as_resolved": "4%"}, "mean coordination number": {"bar": "missed, with an error in a change of 13% (15% among films), against a bar of 10% and 69% for predicting no change", "least_change_taken_as_resolved": "17%"}}}, "atoms_in_the_cell": {"O": 63, "Si": 21, "Y": 14}, "density_g_per_cm3": 3.548, "youngs_modulus_gpa": 77.838, "mean_coordination": 5.114, "mean_bond_length_angstrom": 2.01, "formation_energy_ev_per_atom": -3.315, "static_dielectric_constant": 8.606, "refractive_index": 1.695, "tauc_gap_ev": 6.274, "bulk_modulus_gpa": 66.418, "shear_modulus_gpa": 29.83, "electronic_dielectric_constant": 2.823, "hse06_gap_between_levels_at_gamma_ev": 5.605, "failures": [], "structure_from_the_learned_potential": {"cubic_cell_side_angstrom": 11.022, "positions_angstrom": {"O": [[1.926, 8.336, 6.259], [4.189, 4.655, 10.503], [1.5, 0.366, 10.665], [10.769, 9.72, 7.325], [7.536, 7.261, 3.149], [0.609, 0.465, 3.08], [4.333, 10.2, 5.883], [1.475, 0.021, 5.631], [5.22, 1.456, 6.681], [4.718, 8.663, 10.216], [3.819, 0.122, 10.041], [7.217, 5.38, 6.849], [8.611, 2.688, 2.496], [3.038, 6.64, 4.741], [6.954, 4.552, 10.907], [10.166, 0.991, 0.97], [0.921, 8.247, 0.947], [9.304, 7.681, 9.736], [9.724, 5.379, 8.41], [0.526, 6.672, 4.684], [5.856, 10.18, 7.987], [1.013, 5.584, 1.647], [3.251, 3.618, 4.47], [2.685, 6.822, 10.876], [9.983, 0.752, 5.144], [8.601, 0.696, 7.462], [8.098, 2.158, 0.002], [9.433, 5.657, 2.294], [10.545, 1.347, 9.385], [10.475, 9.891, 10.595], [2.139, 9.131, 8.625], [7.854, 9.861, 10.15], [5.501, 3.166, 2.983], [7.787, 4.677, 4.346], [8.941, 8.556, 1.207], [4.032, 1.06, 3.654], [6.797, 10.633, 5.377], [10.091, 4.784, 5.759], [7.445, 2.973, 8.682], [0.836, 2.369, 5.236], [10.298, 3.644, 0.771], [5.56, 2.359, 10.37], [3.798, 6.501, 8.369], [5.526, 0.686, 1.675], [4.676, 8.257, 3.456], [6.552, 9.46, 1.768], [1.693, 8.783, 3.566], [6.313, 7.406, 8.222], [5.057, 5.591, 3.556], [8.091, 7.736, 6.178], [5.458, 7.165, 5.787], [7.78, 2.847, 6.113], [3.721, 2.6, 1.276], [9.861, 2.935, 7.493], [5.484, 3.994, 5.547], [2.197, 1.064, 8.015], [0.346, 6.09, 10.291], [1.065, 4.473, 7.402], [0.071, 3.928, 3.318], [2.875, 2.65, 9.865], [6.766, 6.965, 0.797], [9.707, 8.907, 4.234], [0.358, 7.294, 8.039]], "Si": [[10.863, 0.453, 10.619], [4.736, 4.068, 4.126], [8.332, 2.245, 7.562], [10.366, 6.669, 9.13], [0.548, 0.828, 4.606], [5.668, 10.945, 6.578], [1.233, 6.736, 0.542], [7.037, 3.099, 10.249], [4.662, 1.834, 2.37], [6.813, 6.959, 6.784], [0.991, 8.72, 7.539], [4.149, 3.088, 10.812], [7.047, 4.256, 5.725], [10.693, 4.701, 1.965], [9.296, 2.367, 1.079], [10.463, 4.451, 7.3], [4.615, 6.984, 4.359], [9.084, 9.03, 10.636], [2.602, 1.047, 9.566], [1.752, 7.737, 4.732], [7.398, 8.109, 1.771]], "Y": [[10.93, 9.495, 2.571], [9.472, 2.906, 4.46], [5.92, 10.55, 10.62], [5.453, 6.533, 10.066], [3.267, 1.319, 5.781], [0.073, 0.929, 7.365], [2.43, 5.246, 9.168], [2.685, 9.182, 10.701], [9.285, 6.749, 4.471], [1.373, 4.61, 4.975], [5.43, 10.232, 3.562], [8.811, 9.917, 5.989], [7.261, 5.152, 2.127], [4.277, 8.575, 7.69]]}}, "structure_relaxed_by_dft": {"cubic_cell_side_angstrom": 10.998, "positions_angstrom": {"O": [[1.92, 8.321, 6.251], [4.18, 4.652, 10.476], [1.493, 0.37, 10.649], [10.742, 9.702, 7.317], [7.516, 7.25, 3.152], [0.626, 0.478, 3.05], [4.323, 10.185, 5.901], [1.476, 0.008, 5.607], [5.216, 1.471, 6.671], [4.702, 8.653, 10.188], [3.809, 0.127, 10.024], [7.208, 5.364, 6.851], [8.573, 2.681, 2.49], [3.042, 6.633, 4.734], [6.938, 4.525, 10.907], [10.121, 0.957, 0.972], [0.921, 8.212, 0.951], [9.278, 7.647, 9.727], [9.697, 5.355, 8.402], [0.528, 6.66, 4.669], [5.854, 10.18, 7.998], [1.036, 5.54, 1.638], [3.236, 3.617, 4.441], [2.708, 6.806, 10.853], [9.959, 0.741, 5.111], [8.586, 0.689, 7.441], [8.066, 2.12, 10.993], [9.421, 5.649, 2.275], [10.522, 1.358, 9.367], [10.468, 9.856, 10.552], [2.13, 9.125, 8.622], [7.848, 9.849, 10.128], [5.495, 3.169, 2.97], [7.765, 4.668, 4.337], [8.931, 8.537, 1.208], [4.026, 1.062, 3.651], [6.782, 10.601, 5.376], [10.059, 4.779, 5.743], [7.42, 2.971, 8.663], [0.828, 2.363, 5.232], [10.268, 3.615, 0.761], [5.53, 2.35, 10.341], [3.781, 6.49, 8.321], [5.514, 0.699, 1.658], [4.672, 8.259, 3.448], [6.554, 9.458, 1.77], [1.695, 8.773, 3.552], [6.291, 7.401, 8.22], [5.056, 5.592, 3.535], [8.089, 7.715, 6.177], [5.466, 7.149, 5.771], [7.751, 2.834, 6.097], [3.695, 2.606, 1.28], [9.835, 2.925, 7.469], [5.458, 3.999, 5.538], [2.188, 1.056, 7.989], [0.363, 6.069, 10.272], [1.065, 4.463, 7.378], [0.064, 3.904, 3.311], [2.853, 2.65, 9.842], [6.754, 6.957, 0.795], [9.694, 8.887, 4.217], [0.357, 7.275, 8.028]], "Si": [[10.834, 0.447, 10.594], [4.722, 4.073, 4.109], [8.305, 2.237, 7.546], [10.347, 6.642, 9.121], [0.552, 0.824, 4.582], [5.664, 10.932, 6.584], [1.258, 6.706, 0.546], [7.012, 3.079, 10.23], [4.648, 1.839, 2.365], [6.804, 6.947, 6.787], [0.99, 8.703, 7.533], [4.125, 3.087, 10.789], [7.026, 4.249, 5.718], [10.673, 4.677, 1.953], [9.26, 2.342, 1.075], [10.436, 4.44, 7.281], [4.617, 6.981, 4.35], [9.071, 9.005, 10.612], [2.588, 1.046, 9.544], [1.755, 7.725, 4.722], [7.388, 8.096, 1.774]], "Y": [[10.911, 9.484, 2.558], [9.448, 2.894, 4.451], [5.913, 10.538, 10.589], [5.414, 6.533, 10.071], [3.258, 1.312, 5.778], [0.068, 0.93, 7.34], [2.43, 5.23, 9.119], [2.678, 9.173, 10.705], [9.267, 6.731, 4.45], [1.37, 4.602, 4.957], [5.438, 10.224, 3.554], [8.798, 9.883, 5.972], [7.241, 5.135, 2.115], [4.266, 8.57, 7.693]]}}, "run_times": ["melt and quench on the learned potential PET-MAD-S 1.6 (with VASP's single points, to correct its pressure), 6 runs (98 atoms): 3,330 to 7,693 s each on 4 vCPUs (AMD EPYC, Intel Xeon).", "r²SCAN+rVV10 relaxation in VASP, 6 runs (98 atoms): 235 to 2,274 s each on 16 vCPUs (AMD EPYC, Intel Xeon).", "r²SCAN response to a field in VASP, 4 runs (98 atoms): 1,045 to 2,505 s each on 16 vCPUs (AMD EPYC).", "r²SCAN+rVV10 force constants in VASP, 4 runs (98 atoms): 456 to 819 s each on 16 vCPUs (AMD EPYC, Intel Xeon).", "r²SCAN+rVV10 elastic constants in VASP, 5 runs (98 atoms): 808 to 1,265 s each on 16 vCPUs (AMD EPYC, Intel Xeon).", "HSE06 levels in VASP, 4 runs (98 atoms): 163 to 235 s each on 16 vCPUs (AMD EPYC, Intel Xeon).", "r²SCAN optical spectrum in VASP, 4 runs (98 atoms): 600 to 787 s each on 16 vCPUs (AMD EPYC).", "r²SCAN+rVV10 elastic constants in VASP, with no result: 1,399 s on 16 vCPUs (AMD EPYC)."]}